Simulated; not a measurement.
{"formula": "Ag2SbTe", "space_group": "Amm2", "property": "optical response and colour of a metal", "method": {"name": "r²SCAN", "program": "dft", "known_error": "In our tests on 21 metals, its reflectance near 633 nm missed the measured one by 4 percentage points in the median, but by 19 to 28 in copper, TiN and AuAl₂, and in an earlier test by 38 in VN."}, "notes": ["The spectrum is that of independent particles, without local fields or spin–orbit coupling. The free electrons' damping isn't calculated, but taken as 0.1 eV. The transitions between bands are smeared by 0.1 eV, and their lifetimes, which would smooth peaks and dips, are left out.", "r²SCAN puts the filled d bands of Ag too high, so any transitions from them begin too low, in a true metal by some tenths of an eV.", "The lowest plasmon is taken as the first energy at which ε₁ rises through zero with an ε₂ under 2, or under 5 if that zero is sharp. The strongest peak of energy loss can lie far higher."], "values": {"unscreened_plasma_energy_of_free_electrons_eV": 5.68, "least_unscreened_plasma_energy_over_polarisations_eV": 3.02, "polarisation_of_plasmon_and_onset": "along b", "lowest_plasmon_eV": 3.19, "interband_onset_eV": null, "width_of_clear_window_above_plasmon_eV": 0.0, "reflectance_percent": {"450 nm": 53, "550 nm": 49, "633 nm": 62, "650 nm": 65}, "permittivity_at_633_nm": {"ε1": -6.1, "ε2": 8.8}, "dip_in_reflectance": {"wavelength_nm": 550, "reflectance_percent": 49}, "interband_ε2": {"0.5 eV": 65, "0.75 eV": 31, "1 eV": 28, "1.25 eV": 17, "1.5 eV": 13, "2 eV": 8.1, "3 eV": 11, "5 eV": 6.4}, "plasmonic_quality_−ε1/ε2_at_633_nm": 0.69, "colour_CIELAB": {"L*": 78, "a*": 6, "b*": 0, "C*": 6}, "sunlight_absorbed_by_an_opaque_piece_percent": 35, "daylight_through_a_10_nm_film_percent": 40, "width_of_hyperbolic_range_eV": 0.0, "absorption_of_a_small_sphere_in_water_um2_per_um3": {"400 to 700 nm": 21, "700 to 1350 nm": 3.7}, "mean_interband_ε2_from_800_to_2500_nm": 26}, "structure": {"cell": {"a": 4.271, "b": 3.066, "c": 14.644}, "sites": [["Ag", "2a", 0, 0, 0], ["Ag", "2b", 0.5, 0, 0.4013], ["Sb", "2a", 0, 0, 0.8018], ["Te", "2b", 0.5, 0, 0.6109]], "relaxed_in": "r²SCAN", "starting_structure": "a calculated one from the Alexandria database"}, "ground_state": {"method": "r²SCAN", "program": "dft", "energy_above_hull_meV_per_atom": 139, "magnetic_order": "none"}, "notes_on_the_results": {"notes": ["A reflectance is a flat surface's at normal incidence, and the colour is that of its mirror reflection in daylight. They and ε are means over polarisations. The film is free-standing, and the sunlight is AM1.5G. The sphere is far smaller than the wavelength, and a value for a range is a mean over photon energy. The dip is the lowest clear local minimum from 390 to 750 nm, and its place is only rough.", "The crystal is so anisotropic that the film is calculated from the whole tensor of ε, and not from its mean. The film's value is the daylight that passes through flat grains which are much wider than the wavelength, averaged over all their orientations, for unpolarised light that falls face on. A single crystal 10 nm thick would pass 30 to 52%, depending on its orientation. A film whose grains are far smaller than its thickness would pass 38%, by Bruggeman's effective medium. We haven't tested either model of the grains against a measured film, and grains of a size between them can give a value outside both.", "The free electrons' plasma energy is 5.68 eV (4.3 along a, 8.3 along b and 3.0 along c). The plasmon is given for light polarised along b, where the crystal conducts best. With the transitions between bands, the lowest plasmon lies at 3.19 eV, where that polarisation's ε₁ rises through zero and ε₂, with the free electrons' part, is 4.5. With such a loss a zero counts only if its width is under a fifth of its energy, and this one's width is 0.42 eV. By axis, the lowest plasmons are: 2.14 eV (a zero at 0.73 eV is too damped) along a, 3.19 eV along b and none under 8 eV (a zero at 0.56 eV is too damped) along c.", "Up to 8 eV, the mean ε₂ of the transitions between bands has a local peak of 12 at 2.7 eV. For light polarised along b, the ε₂ of the transitions between bands is already over 1 at 0.3 eV, the lowest energy that is looked at, so no onset is given. It is over 1 at the plasmon, so no clear window, in which it would stay under 1, opens there.", "At 633 nm, by axis, ε is −3.6 + 4.3i along a, −20 + 6.6i along b and 5.4 + 16i along c. Depending on the polarisation, it reflects 54% along a, 88% along b and 45% along c, a contrast of 42 points by the unrounded values.", "Between 0.5 and 5 eV, a small sphere of it in water absorbs with its most prominent peak at 3.04 eV, where its cross-section for each volume is 42 μm² per μm³ and ε is −3.2 + 3.7i for the polarisation that absorbs most. By 5 eV that cross-section has risen further, to 78. The sphere's plasmon needs ε₁ near −3.5 and a small ε₂.", "From 0.57 eV to 4.48 eV, ε₁ is negative for one polarisation and positive for another, and that is the widest of several such stretches. But to count as hyperbolic it has to be larger in size than ε₂ in both, and no such range is 0.05 eV wide. Within that stretch it comes nearest at 2.32 eV, where ε is 4.3 + 4.4i along a, −12 + 4.5i along b and 13 + 16i along c."]}, "run_times": {"this_property": ["r²SCAN single point with independent-particle optics (4 atoms, 640 k-points, 320-point k-mesh for the optics, 64 bands, k·p interpolation between the k-points): 43 s on 4 vCPUs (AMD EPYC)."]}}